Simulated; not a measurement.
{"formula": "CdInF3", "space_group": "C2/m", "property": "relaxed structure and formation energy", "method": {"name": "r²SCAN+rVV10", "program": "dft", "known_error": "On layered crystals in our tests, it missed measured formation enthalpies by 0.08 eV per atom and volumes by 1.9% on average; but in 131 F-rich crystals, r²SCAN+rVV10, mostly without a U, made every volume smaller than the measured one, by 6% on average. Its competing phases and elements may have used any of our builds. Put on one zero, their energies agreed within 0.13 meV per atom in nine of ten, but about one magnetic run in fifty ended in another state."}, "notes": ["A learned potential took the relaxation's first steps, and DFT finished it. No distortion of lower symmetry was looked for, except any that an order of spins or orbitals brings, so the crystal may be unstable against one.", "The hull is built from a list of measured and predicted phases of these elements, in the same method. Most of those were relaxed by a learned potential and then loosely by DFT, which in a few left the potential's cell as it was.", "A label such as F1 counts that element's sites, in the structure's order.", "The formation energy is relative to hcp Cd, fcc In and F₂ molecules.", "Our list of phases has no other structure of this formula, so none was compared."], "caution": "Some of these results are doubtful; see the notes after them.", "structure": {"cell": {"a": 13.164, "b": 3.582, "c": 7.438, "beta": 111.46}, "sites": [["Cd", "4i", 0.1238, 0, 0.4272], ["In", "4i", 0.368, 0, 0.0901], ["F", "4i", 0.067, 0, 0.6817], ["F", "4i", 0.2861, 0, 0.3864], ["F", "4i", 0.4363, 0, 0.7693]], "relaxed_in": "r²SCAN+rVV10", "before_relaxation": {"source": "a calculated one from the Alexandria database", "space_group": "C2/m", "cell": {"a": 13.342, "b": 3.707, "c": 7.755, "beta": 109.9}, "sites": [["Cd", "4i", 0.1242, 0, 0.4244], ["In", "4i", 0.3713, 0, 0.1099], ["F", "4i", 0.0652, 0, 0.6759], ["F", "4i", 0.289, 0, 0.393], ["F", "4i", 0.4316, 0, 0.7637]]}}, "values": {"formation_energy_eV_per_atom": -2.22, "energy_above_hull_meV_per_atom": 56, "cohesive_energy_eV_per_atom": 3.55, "band_gap_eV": 0.91, "gap_is_direct": false, "least_direct_gap_eV": 1.6, "density_g_per_cm3": 5.78, "volume_Å3_per_atom": 16.32, "magnetic_order": "none", "dimensions_of_bonding": 2, "is_polar": false, "nearest_neighbours_Å": {"Cd–F": 2.26, "In–F": 2.4}, "neighbours": {"Cd": "7 F at 2.26 to 2.34 Å", "In": "5 F (3 at 2.40, 1 at 2.79 and 1 at 2.84 Å)", "F1": "2 Cd at 2.27 and 2.34 Å and 2 In at 2.40 Å", "F2": "3 Cd (1 at 2.27 and 2 at 2.31 Å) and 1 In at 2.79 Å", "F3": "2 Cd at 2.26 Å and 2 In at 2.40 and 2.84 Å"}, "shortest_distances_of_other_pairs_Å": {"In–In": 3.41, "Cd–Cd": 3.58, "Cd–In": 3.83}, "lowest_mixture_of_other_formulas": [{"formula": "CdIn2F4", "space_group": "I4/mmm", "share_of_atoms": 0.7, "formation_energy_eV_per_atom": -2.167, "structure_is_from": "Alexandria"}, {"formula": "CdF2", "space_group": "Fm-3m", "share_of_atoms": 0.3, "formation_energy_eV_per_atom": -2.529, "structure_is_from": "the Materials Project"}], "energy_above_that_mixture_meV_per_atom": 56}, "notes_on_the_results": {"notes": ["Through its 7 F, Cd shares edges with 5 Cd and 4 In, and corners with 3 In. Through its 5 F, In shares edges with 4 Cd and 1 In, and corners with 3 Cd and 2 In (In–F–In 97°).", "The strongest bonds, judged by their lengths, form layers, and the shortest contact between those is In–F at 2.84 Å.", "No moments survive from a start with parallel spins.", "The band gap is indirect, from a point near k = (0, 0.32, 0) to a point near k = (0.2, 0, −0.47). The least direct gap lies at a point near k = (0.21, 0, −0.38). Here k is in the reciprocal axes of the conventional cell.", "At its size, the gap in r²SCAN+rVV10 is typically 20 to 40% too narrow, by our tests, and can be under half the real one."]}, "run_times": {"relaxation_and_ground_state": ["The learned potential PET-MAD, first guess at the structure, which DFT may not use (10 atoms): 10 s on 4 vCPUs (Intel Xeon).", "r²SCAN+rVV10 single point (10 atoms, 60 k-points, spin-polarised): 21 s on 4 vCPUs (Intel Xeon).", "r²SCAN+rVV10 relaxation, 2 runs (10 atoms): 8 s (60 k-points, 9 steps) and 14 s (240 k-points, 2 steps) on 16 vCPUs (Intel Xeon).", "r²SCAN+rVV10 single point with band energies (10 atoms, 144 k-points, bands at 227 k-points): 9 s on 16 vCPUs (Intel Xeon).", "r²SCAN+rVV10 single point with band energies, 3 runs (10 atoms, 144 k-points): from 10 s (bands at 11 k-points) to 31 s (bands at 26 k-points) on 4 vCPUs (Intel Xeon), summing to 59 s.", "Together these used 14 vCPU-minutes."]}}